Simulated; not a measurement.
{"reaction": "BiH2(OiPr) → BiH2 + OiPr", "what": "Loss of OiPr from dihydrido(isopropoxo)bismuth as a radical, in the gas", "ligands": {"OiPr": "isopropoxo"}, "about": "Each species is calculated as one uncharged molecule in vacuum, in its lowest form found, whatever its form in a real solid, liquid or vapour. Molecules are chosen to fill series, and some have never been made.", "series": ["Loss of OiPr from MH2(OiPr) as a radical, in the gas", "Loss of X from BiH2X as a radical, in the gas", "Loss of OiPr from Bi(OiPr)Z2 as a radical, in the gas"], "method": {"program": "The DFT code, in Gaussian basis sets, with all electrons and scalar relativity (X2C).", "structures": "Shapes, conformers and spins were searched with the learned potential OrbMol-v2. The lowest few of each spin were then relaxed in PBE0-D3(BJ), which also gave the harmonic vibrations. That used x2c-TZVPPall on C and H, and the energies' basis on other atoms.", "energies": "Single points on those structures, each with a search for lower electronic states, in x2c-TZVPPall (quadruple zeta from K on) with added diffuse functions, and with no counterpoise correction. Open shells are unrestricted, and so is a singlet where that lowers it. Each species has the spin that is lowest in ωB97M-V, which is the main method. ωB97M(2) is a double hybrid.", "CCSD(T)": "On restricted Hartree–Fock orbitals, in x2c-TZVPPall, plus MP2's change on going to x2c-QZVPPall with added diffuse functions. Hf to Hg instead have cc-pwCVTZ-PP and cc-pwCVQZ-PP, with core potentials. The valence is correlated, with any shells just under it, and the rest is frozen. It isn't extrapolated to a complete basis.", "thermal_terms": "An ideal gas at 1 bar, of rigid rotors with PBE0-D3(BJ)'s unscaled harmonic vibrations. The entropy of modes under about 100 cm⁻¹ is damped by Grimme's formula. Only one conformer counts, so entropies and free energies of floppy molecules are rough. All the methods share these terms, and the spin–orbit shift.", "charges_and_bond_orders": "Intrinsic charges and spin populations come from the DFT code's own form of intrinsic atomic orbitals, and bond orders are Wiberg–Mayer indices in similar orbitals.", "spin_orbit_coupling": "Its shift is that of self-consistent two-component PBE0, in a triple-zeta basis with spin–orbit core potentials on heavy atoms. A light degenerate radical has its first-order lowering instead, and a free F, Cl or Br atom has its hydride's shift plus that lowering (an atom's from the DFT code's built-in PBE atom)."}, "check_against_measurements": "This reaction counts as unchecked, as the check had too few cases like it. On 36 measured main-group bond enthalpies (nearly all to H, halogens or alkyls, and none of them to Ga or In), ωB97M-V is off by a mean of 10 kJ/mol (3.1%), and passes the marks that were set beforehand.", "check_of_the_search": "Of 139 random reactions that were searched again, with 2.5 times the effort and other random starts, 0 of 263 species and 2 of 32 saddles came out over 4 kJ/mol lower. The largest fall in a barrier was 41 kJ/mol (13%). The reaction enthalpies moved by a mean of 0.1 kJ/mol (0.04%). That leaves out 1 whose repeat hadn't ended.", "products_less_reactants": {"enthalpy_at_298_K_kJ_per_mol": {"ωB97M-V": 229.2, "PBE0-D3(BJ)": 221.8, "r²SCAN-D4": 218.1, "ωB97M(2)": 240.9, "CCSD(T)": 240.4}, "agreement": "The 5 values agree on its sign. They span 23 kJ/mol, or 10% of ωB97M-V's.", "its_parts_kJ_per_mol": {"ωB97M-V electronic energy": 250.9, "spin–orbit shift": -10.2, "PBE0-D3(BJ) zero-point energy": -14.6, "heating to 298 K": 3.2}, "PBE0-D3(BJ)_entropy_at_298_K_J_per_mol_K": 163, "ωB97M-V_Gibbs_energy_at_1_bar_kJ_per_mol": {"298 K": 181, "500 K": 147, "700 K": 113}, "D3(BJ)_dispersion's_part_of_PBE0's_value_kJ_per_mol": 10.4}, "the_broken_bond_in_PBE0-D3(BJ)": {"ligand": "OiPr", "distances_Å": {"Bi–O": 2.062}, "bond_order": 0.77, "relaxed_force_constant_N_per_m": 270, "ligand's_intrinsic_charge_e": -0.46, "ligand's_Bader_charge_e": -0.59, "electronic_energy_to_part_the_unrelaxed_fragments_kJ_per_mol": 248, "their_relaxation_afterwards_kJ_per_mol": {"the rest": 0, "the ligand": -5}}, "ceilings_on_the_rate": {"method": "A rough ceiling, as no path was searched: the equilibrium constant, times the rate at which the two products would rejoin if every collision of hard spheres 5 Å across did so, and at most kT/h. A barrier to rejoining, a change of spin or the need to line up makes the real rate lower, perhaps by powers of ten. It's the forward rate alone, in the high-pressure limit, so a small molecule at a reactor's pressure can be far slower, and a surface far faster. The rates aren't checked against measurements, and an error of 10 kJ/mol changes one 8-fold at 300 °C. The methods share their entropies, whose error can be tenfold too, and isn't in the spread.", "200 °C": {"log10_of_the_rate_per_s": {"ωB97M-V": -6.9, "PBE0-D3(BJ)": -6.1, "r²SCAN-D4": -5.7, "ωB97M(2)": -8.2, "CCSD(T)": -8.2}, "spread_across_methods_in_powers_of_ten": 2.5, "in_ωB97M-V": {"set_by": "the products' parting", "ΔH_kJ_per_mol": 228, "log10_of_the_prefactor_of_exp(−ΔH/RT)_per_s": 18.3}}, "300 °C": {"log10_of_the_rate_per_s": {"ωB97M-V": -2.5, "PBE0-D3(BJ)": -1.9, "r²SCAN-D4": -1.5, "ωB97M(2)": -3.6, "CCSD(T)": -3.6}, "spread_across_methods_in_powers_of_ten": 2.1, "in_ωB97M-V": {"set_by": "the products' parting", "ΔH_kJ_per_mol": 227, "log10_of_the_prefactor_of_exp(−ΔH/RT)_per_s": 18.2}}, "400 °C": {"log10_of_the_rate_per_s": {"ωB97M-V": 0.5, "PBE0-D3(BJ)": 1.1, "r²SCAN-D4": 1.4, "ωB97M(2)": -0.4, "CCSD(T)": -0.3}, "spread_across_methods_in_powers_of_ten": 1.8, "in_ωB97M-V": {"set_by": "the products' parting", "ΔH_kJ_per_mol": 226, "log10_of_the_prefactor_of_exp(−ΔH/RT)_per_s": 18.1}}}, "species": [{"species": "BiH2(OiPr)", "name": "dihydrido(isopropoxo)bismuth", "formula": "C3H9BiO", "spin": "singlet", "starts_relaxed": {"by the learned potential": 32, "by DFT, until clearly higher": 3}, "in_PBE0-D3(BJ)": {"bonds_to_the_centre": [{"ligand": "H", "count": 2, "distances_Å": {"Bi–H": 1.802}, "bond_order": 0.94, "relaxed_force_constant_N_per_m": 186, "ligand's_intrinsic_charge_e": -0.14}, {"ligand": "OiPr", "count": 1, "distances_Å": {"Bi–O": 2.062}, "bond_order": 0.77, "relaxed_force_constant_N_per_m": 270, "ligand's_intrinsic_charge_e": -0.46}], "angles_degrees": {"H–Bi–H": [89], "H–Bi–O": [94, 97]}, "centre's_charge_e": {"intrinsic": 0.73, "Bader": 1.2}, "dipole_moment_D": 1.41, "highest_filled_level_eV": -7.36, "orbital_gap_eV": 6.2, "zero_point_energy_kJ_per_mol": 289.0, "entropy_at_298_K_J_per_mol_K": 380, "strongest_harmonic_infrared_bands_[cm⁻¹,km/mol]": [[579, 54], [989, 80], [1154, 131], [1783, 492], [3126, 67]], "atoms_Å": "Bi 0.000 0.000 0.000; H 0.794 -1.413 0.788; H -1.086 -1.148 -0.865; C -1.304 -1.291 3.248; C -2.093 -0.668 2.112; C -3.404 -0.078 2.594; O -1.359 0.380 1.503; H -1.090 -0.537 4.009; H -0.356 -1.698 2.890; H -1.865 -2.105 3.713; H -2.316 -1.447 1.367; H -3.211 0.710 3.325; H -3.955 0.357 1.759; H -4.025 -0.843 3.063"}}, {"species": "BiH2", "name": "bismuth dihydride", "formula": "H2Bi", "spin": "doublet", "⟨S²⟩_in_ωB97M-V": 0.753, "starts_relaxed": {"by the learned potential": 8, "by DFT, until clearly higher": 3}, "in_PBE0-D3(BJ)": {"bonds_to_the_centre": [{"ligand": "H", "count": 2, "distances_Å": {"Bi–H": 1.788}, "bond_order": 0.99, "relaxed_force_constant_N_per_m": 197, "ligand's_intrinsic_charge_e": -0.09}], "angles_degrees": {"H–Bi–H": [90]}, "centre's_charge_e": {"intrinsic": 0.19, "Bader": 0.57}, "centre's_intrinsic_spin_population": 1.06, "dipole_moment_D": 0.89, "highest_filled_level_eV": -6.08, "orbital_gap_eV": 3.09, "zero_point_energy_kJ_per_mol": 26.5, "entropy_at_298_K_J_per_mol_K": 243, "strongest_harmonic_infrared_bands_[cm⁻¹,km/mol]": [[773, 23], [1827, 461]], "atoms_Å": "Bi 0.000 0.000 0.000; H -1.733 -0.134 -0.418; H 0.311 -1.560 -0.816"}}, {"species": "OiPr", "name": "isopropoxyl radical", "formula": "C3H7O", "smiles": "CC(C)[O]", "spin": "doublet", "⟨S²⟩_in_ωB97M-V": 0.754}], "run_times": ["search over shapes, conformers and spins, with the learned potential OrbMol-v2, 3 runs (3 to 14 atoms): 12 to 98 s each on 4 vCPUs (AMD EPYC).", "PBE0-D3(BJ) relaxations and vibrations, in the DFT code (14 atoms): 211 s on 8 vCPUs (AMD EPYC).", "single points in four functionals, with PBE0's charges and bond orders, in the DFT code (14 atoms): 102 s on 8 vCPUs (AMD EPYC).", "PBE0-D3(BJ) relaxations and vibrations, in the DFT code, 2 runs (3 to 11 atoms): 35 to 92 s each on 4 vCPUs (AMD EPYC).", "single points in four functionals, with PBE0's charges and bond orders, in the DFT code, 2 runs (3 to 11 atoms): 35 to 49 s each on 4 vCPUs (AMD EPYC).", "PBE0 single points without and with spin–orbit coupling, in the DFT code, 3 runs (3 to 14 atoms): 5 to 33 s each on 4 vCPUs (AMD EPYC).", "CCSD(T) in a triple-zeta basis, and MP2 in a quadruple-zeta one, in the DFT code (14 atoms): 90 s on 16 vCPUs (AMD EPYC).", "CCSD(T) in a triple-zeta basis, and MP2 in a quadruple-zeta one, in the DFT code (3 atoms): 8 s on 4 vCPUs (AMD EPYC).", "CCSD(T) in a triple-zeta basis, and MP2 in a quadruple-zeta one, in the DFT code (11 atoms): 95 s on 8 vCPUs (AMD EPYC).", "PBE0-D3(BJ) single points of the two unrelaxed fragments, in the DFT code (11 atoms): 11 s on 4 vCPUs (AMD EPYC)."]}